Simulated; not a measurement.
{"series": "H at the O vacancy of amorphous In₃GaZn₂O₈ in a stack of amorphous Al₂O₃ on amorphous In₃GaZn₂O₈, by its depth at interface 1, amorphous In₃GaZn₂O₈ under amorphous Al₂O₃", "what_changes": "its depth, and with it the local bonds and strain, which differ from site to site", "about": "These values are gathered from the members' own records, and the series may have further members that aren't given here. A pair of members is compared in the methods that have both. The methods disagree on it if two put it in opposite orders, each by more than any stated margin, and it's otherwise too close to tell if one is within that margin. Signs are counted likewise. A percentage is null where the mean size is within the margin. Agreement between methods doesn't show that they're right.", "quantities": [{"quantity": "the binding energy against the free atoms or radicals, in eV, with the Fermi level at mid-gap in amorphous In₃GaZn₂O₈", "methods_and_checks": ["Plane-wave PAW DFT, with waves that fade out about a cutoff of 510 eV and end at 561, the one k-point (¼, ¼, ¼) and 0.01 eV of Gaussian smearing. The meta-GGA r²SCAN and the screened hybrid HSE06 each relaxed all the atoms, at a fixed lattice. The learned potential PET-MAD proposed the forms. Each defect is in its lowest held charge, and a group such as OH is whole unless a note says otherwise. A layer's band edges are calculated apart, in the same functional on a k-mesh, and lined up by the potential at its inner atoms. They are the bulk material's, and lack a thin layer's confinement, though a monolayer's are those of the lone sheet. A crystal's have r²SCAN's shift from spin–orbit coupling, which nothing else has, and a glass's lie in the tails of its bands. Against 10 measured activation energies of H₂'s reaction with dangling bonds and of the H's loss, with zero-point terms, HSE06 was 0.35 eV off on average (16% of their size). That missed our marks, but beat predicting no change between like cases. The others' mean misses were: HISS 0.36 eV (17%), r²SCAN 0.39 eV (18%). At the Si and Ge of a channel, its barriers counted from H₂ in the gas were on average 0.33 eV too low (21%), and its energies to free an H atom 0.48 eV too high (18%). Some of the measured barriers count from H₂ dissolved in the oxide, which could move that first error by 0.1 eV (6%) either way. Those are all in Si, SiGe, SiC or SiO₂, and no other material's, passivant's or step's energy was checked. r²SCAN's anharmonic X–H stretches were on average 2.6% from 12 measured ones, some of them on free surfaces. That failed our check, as it did no better between like cases than predicting no change. Against 10 measured levels of dangling bonds at Si and SiC under SiO₂, HSE06 was 0.58 eV off on average (28% of the gap). That failed our check, as it did no better between like cases than predicting no change. On Si its +1/0 levels were on average 0.31 eV too low (28%), and its 0/−1 levels 0.13 eV too high (12%). On SiC those of a C adatom over a second-layer C, which may not be the measured centre, were 2.01 eV too high (62%). Against 46 measured levels of main-group defects in bulk crystals, placed in the middle of such stacks' channels, HSE06 gave a value for 43, and was 0.13 eV off on average (7% of the gap). That missed our marks, but beat predicting no change between like cases. Against 24 measured levels of transition metals placed likewise, HSE06 was 0.18 eV off on average (13% of the gap). That passed our check. Against 9 measured levels in insulators, which are less surely assigned, HSE06 gave a value for 7, and was 0.54 eV off on average (8% of the insulator's calculated gap), mostly too low. That missed our marks, but beat predicting no change between like cases. Against 36 measured valence offsets at insulators, HSE06 was 0.73 eV off on average (36% of their size), mostly too low. That missed our marks, but beat predicting no change between like cases. HSE06's isotropic hyperfine couplings were a median of 22% from 9 measured ones. That missed our marks, but beat predicting no change between like cases."], "members": [{"member": "at a depth of 0.4 Å (O216, which was bonded to one Al, one Ga and one Zn)", "note": "At mid-gap HSE06 has the charge +2 when bare, and +3 with the passivant. In HSE06's charge +3 the passivant has left the vacancy's neighbours, and bonds only to O112. That charge's energies and levels are those of the open vacancy with the passivant beside it. With the passivant: In charge +3 the atoms ended in different forms in HSE06 and r²SCAN, so part of their difference is one of structure.", "HSE06": 3.79, "HISS": 3.98, "r²SCAN": 3.37}, {"member": "at a depth of 1.3 Å (O117, which was bonded to two In and one Ga)", "note": "At mid-gap HSE06 has the charge +2 when bare, and +3 with the passivant. In HSE06's charge +3 the passivant has left the vacancy's neighbours, and bonds only to O246. The vacancy has itself moved or spread, so that charge's energies and levels include a rearrangement, which the bare defect's may lack. In HSE06's charge +2 the passivant has left the vacancy's neighbours, and bonds only to O246. That charge's energies and levels are those of the open vacancy with the passivant beside it. In HSE06's charge +1 the passivant has left the vacancy's neighbours, and bonds only to O246. That charge's energies and levels are those of the open vacancy with the passivant beside it. Bare: In r²SCAN charge +2 lies 0.28 eV lower, by its relaxation alone, once the defect has moved to a site nearby, which isn't counted here. With the passivant: In HSE06 these atoms have left their sites in the clean stack, by up to 2.1 Å: in charge +3, O130. The energies and levels of such a charge include that rearrangement.", "HSE06": 4.5, "HISS": 4.47, "r²SCAN": 4.3}, {"member": "at a depth of 2.6 Å (O74, which was bonded to three In and one Zn)", "note": "At mid-gap HSE06 has the charge +2 when bare, and +3 with the passivant. In HSE06's charge +3 the passivant has left the vacancy's neighbours, and bonds only to O268. The stack's own O268 lies within 1.2 Å of the vacant site, so that charge's energies and levels aren't those of an open vacancy. In HSE06's charge +2 the passivant has left the vacancy's neighbours, and bonds only to O268. That charge's energies and levels are those of the open vacancy with the passivant beside it. In HSE06's charge +1 the passivant has left the vacancy's neighbours, and bonds only to O268. That charge's energies and levels are those of the open vacancy with the passivant beside it. Bare: In HSE06's charge +2 every held start rebonded, so that the defect left the site at which it was made, or spread into the glass. A level to a charge that stayed includes that rearrangement, which needn't be undone when the carrier returns. With the passivant: In r²SCAN charge +3 lies 0.31 eV lower, by its relaxation alone, once the defect has moved to a site nearby, which isn't counted here. With the passivant: In HSE06 these atoms have left their sites in the clean stack, by up to 2.8 Å: in charge +3, O104 and O268. The energies and levels of such a charge include that rearrangement. With the passivant: In charge +3 the atoms ended in different forms in HSE06 and r²SCAN, so part of their difference is one of structure. With the passivant: In HSE06's charge +3 the stack has rebonded well beyond the defect, and an atom over 5 Å away has moved by over 1 Å. Its energy and levels include that rearrangement."}, {"member": "at a depth of 7.9 Å (O75, which was bonded to four In)", "note": "At mid-gap HSE06 has the charge +2 when bare, and +3 with the passivant. Bare: In HSE06's charge +2 the atoms that have moved or rebonded reach nearly or right across the cell, so that form may need its own periodic images. In HSE06's charge +3 the passivant has left the vacancy's neighbours, and bonds only to O261. The vacancy has itself moved or spread, so that charge's energies and levels include a rearrangement, which the bare defect's may lack. Bare: In HSE06's charge +2 every held start rebonded, so that the defect left the site at which it was made, or spread into the glass. A level to a charge that stayed includes that rearrangement, which needn't be undone when the carrier returns. Bare: In charge +2 the atoms ended in different forms in HSE06 and r²SCAN, so part of their difference is one of structure. With the passivant: In HSE06 these atoms have left their sites in the clean stack, by up to 1.7 Å: in charge +3, O243. The energies and levels of such a charge include that rearrangement. With the passivant: In charge +3 the atoms ended in different forms in HSE06 and r²SCAN, so part of their difference is one of structure. With the passivant: In HSE06's charge +3 the stack has rebonded well beyond the defect, and an atom over 5 Å away has moved by over 1 Å. Its energy and levels include that rearrangement.", "HSE06": 3.6, "HISS": 3.78, "r²SCAN": 3.28}]}, {"quantity": "the energy that passivation takes up, in eV, with atoms exchanged with their elements and the Fermi level at mid-gap in amorphous In₃GaZn₂O₈", "methods_and_checks": ["Plane-wave PAW DFT, with waves that fade out about a cutoff of 510 eV and end at 561, the one k-point (¼, ¼, ¼) and 0.01 eV of Gaussian smearing. The meta-GGA r²SCAN and the screened hybrid HSE06 each relaxed all the atoms, at a fixed lattice. The learned potential PET-MAD proposed the forms. Each defect is in its lowest held charge, and a group such as OH is whole unless a note says otherwise. A layer's band edges are calculated apart, in the same functional on a k-mesh, and lined up by the potential at its inner atoms. They are the bulk material's, and lack a thin layer's confinement, though a monolayer's are those of the lone sheet. A crystal's have r²SCAN's shift from spin–orbit coupling, which nothing else has, and a glass's lie in the tails of its bands. Against 10 measured activation energies of H₂'s reaction with dangling bonds and of the H's loss, with zero-point terms, HSE06 was 0.35 eV off on average (16% of their size). That missed our marks, but beat predicting no change between like cases. The others' mean misses were: HISS 0.36 eV (17%), r²SCAN 0.39 eV (18%). At the Si and Ge of a channel, its barriers counted from H₂ in the gas were on average 0.33 eV too low (21%), and its energies to free an H atom 0.48 eV too high (18%). Some of the measured barriers count from H₂ dissolved in the oxide, which could move that first error by 0.1 eV (6%) either way. Those are all in Si, SiGe, SiC or SiO₂, and no other material's, passivant's or step's energy was checked. r²SCAN's anharmonic X–H stretches were on average 2.6% from 12 measured ones, some of them on free surfaces. That failed our check, as it did no better between like cases than predicting no change. Against 10 measured levels of dangling bonds at Si and SiC under SiO₂, HSE06 was 0.58 eV off on average (28% of the gap). That failed our check, as it did no better between like cases than predicting no change. On Si its +1/0 levels were on average 0.31 eV too low (28%), and its 0/−1 levels 0.13 eV too high (12%). On SiC those of a C adatom over a second-layer C, which may not be the measured centre, were 2.01 eV too high (62%). Against 46 measured levels of main-group defects in bulk crystals, placed in the middle of such stacks' channels, HSE06 gave a value for 43, and was 0.13 eV off on average (7% of the gap). That missed our marks, but beat predicting no change between like cases. Against 24 measured levels of transition metals placed likewise, HSE06 was 0.18 eV off on average (13% of the gap). That passed our check. Against 9 measured levels in insulators, which are less surely assigned, HSE06 gave a value for 7, and was 0.54 eV off on average (8% of the insulator's calculated gap), mostly too low. That missed our marks, but beat predicting no change between like cases. Against 36 measured valence offsets at insulators, HSE06 was 0.73 eV off on average (36% of their size), mostly too low. That missed our marks, but beat predicting no change between like cases. HSE06's isotropic hyperfine couplings were a median of 22% from 9 measured ones. That missed our marks, but beat predicting no change between like cases."], "members": [{"member": "at a depth of 0.4 Å (O216, which was bonded to one Al, one Ga and one Zn)", "note": "At mid-gap HSE06 has the charge +2 when bare, and +3 with the passivant. In HSE06's charge +3 the passivant has left the vacancy's neighbours, and bonds only to O112. That charge's energies and levels are those of the open vacancy with the passivant beside it. With the passivant: In charge +3 the atoms ended in different forms in HSE06 and r²SCAN, so part of their difference is one of structure.", "HSE06": -1.53, "HISS": -1.72, "r²SCAN": -1.03}, {"member": "at a depth of 1.3 Å (O117, which was bonded to two In and one Ga)", "note": "At mid-gap HSE06 has the charge +2 when bare, and +3 with the passivant. In HSE06's charge +3 the passivant has left the vacancy's neighbours, and bonds only to O246. The vacancy has itself moved or spread, so that charge's energies and levels include a rearrangement, which the bare defect's may lack. In HSE06's charge +2 the passivant has left the vacancy's neighbours, and bonds only to O246. That charge's energies and levels are those of the open vacancy with the passivant beside it. In HSE06's charge +1 the passivant has left the vacancy's neighbours, and bonds only to O246. That charge's energies and levels are those of the open vacancy with the passivant beside it. Bare: In r²SCAN charge +2 lies 0.28 eV lower, by its relaxation alone, once the defect has moved to a site nearby, which isn't counted here. With the passivant: In HSE06 these atoms have left their sites in the clean stack, by up to 2.1 Å: in charge +3, O130. The energies and levels of such a charge include that rearrangement.", "HSE06": -2.24, "HISS": -2.2, "r²SCAN": -1.97}, {"member": "at a depth of 2.6 Å (O74, which was bonded to three In and one Zn)", "note": "At mid-gap HSE06 has the charge +2 when bare, and +3 with the passivant. In HSE06's charge +3 the passivant has left the vacancy's neighbours, and bonds only to O268. The stack's own O268 lies within 1.2 Å of the vacant site, so that charge's energies and levels aren't those of an open vacancy. In HSE06's charge +2 the passivant has left the vacancy's neighbours, and bonds only to O268. That charge's energies and levels are those of the open vacancy with the passivant beside it. In HSE06's charge +1 the passivant has left the vacancy's neighbours, and bonds only to O268. That charge's energies and levels are those of the open vacancy with the passivant beside it. Bare: In HSE06's charge +2 every held start rebonded, so that the defect left the site at which it was made, or spread into the glass. A level to a charge that stayed includes that rearrangement, which needn't be undone when the carrier returns. With the passivant: In r²SCAN charge +3 lies 0.31 eV lower, by its relaxation alone, once the defect has moved to a site nearby, which isn't counted here. With the passivant: In HSE06 these atoms have left their sites in the clean stack, by up to 2.8 Å: in charge +3, O104 and O268. The energies and levels of such a charge include that rearrangement. With the passivant: In charge +3 the atoms ended in different forms in HSE06 and r²SCAN, so part of their difference is one of structure. With the passivant: In HSE06's charge +3 the stack has rebonded well beyond the defect, and an atom over 5 Å away has moved by over 1 Å. Its energy and levels include that rearrangement."}, {"member": "at a depth of 7.9 Å (O75, which was bonded to four In)", "note": "At mid-gap HSE06 has the charge +2 when bare, and +3 with the passivant. Bare: In HSE06's charge +2 the atoms that have moved or rebonded reach nearly or right across the cell, so that form may need its own periodic images. In HSE06's charge +3 the passivant has left the vacancy's neighbours, and bonds only to O261. The vacancy has itself moved or spread, so that charge's energies and levels include a rearrangement, which the bare defect's may lack. Bare: In HSE06's charge +2 every held start rebonded, so that the defect left the site at which it was made, or spread into the glass. A level to a charge that stayed includes that rearrangement, which needn't be undone when the carrier returns. Bare: In charge +2 the atoms ended in different forms in HSE06 and r²SCAN, so part of their difference is one of structure. With the passivant: In HSE06 these atoms have left their sites in the clean stack, by up to 1.7 Å: in charge +3, O243. The energies and levels of such a charge include that rearrangement. With the passivant: In charge +3 the atoms ended in different forms in HSE06 and r²SCAN, so part of their difference is one of structure. With the passivant: In HSE06's charge +3 the stack has rebonded well beyond the defect, and an atom over 5 Å away has moved by over 1 Å. Its energy and levels include that rearrangement.", "HISS": -1.51, "r²SCAN": -0.94}]}, {"quantity": "the level +3/+1 with the passivant, in eV over the valence edge of amorphous In₃GaZn₂O₈", "methods_and_checks": ["Plane-wave PAW DFT, with waves that fade out about a cutoff of 510 eV and end at 561, the one k-point (¼, ¼, ¼) and 0.01 eV of Gaussian smearing. The meta-GGA r²SCAN and the screened hybrid HSE06 each relaxed all the atoms, at a fixed lattice. The learned potential PET-MAD proposed the forms. Each defect is in its lowest held charge, and a group such as OH is whole unless a note says otherwise. A layer's band edges are calculated apart, in the same functional on a k-mesh, and lined up by the potential at its inner atoms. They are the bulk material's, and lack a thin layer's confinement, though a monolayer's are those of the lone sheet. A crystal's have r²SCAN's shift from spin–orbit coupling, which nothing else has, and a glass's lie in the tails of its bands. Against 10 measured activation energies of H₂'s reaction with dangling bonds and of the H's loss, with zero-point terms, HSE06 was 0.35 eV off on average (16% of their size). That missed our marks, but beat predicting no change between like cases. The others' mean misses were: HISS 0.36 eV (17%), r²SCAN 0.39 eV (18%). At the Si and Ge of a channel, its barriers counted from H₂ in the gas were on average 0.33 eV too low (21%), and its energies to free an H atom 0.48 eV too high (18%). Some of the measured barriers count from H₂ dissolved in the oxide, which could move that first error by 0.1 eV (6%) either way. Those are all in Si, SiGe, SiC or SiO₂, and no other material's, passivant's or step's energy was checked. r²SCAN's anharmonic X–H stretches were on average 2.6% from 12 measured ones, some of them on free surfaces. That failed our check, as it did no better between like cases than predicting no change. Against 10 measured levels of dangling bonds at Si and SiC under SiO₂, HSE06 was 0.58 eV off on average (28% of the gap). That failed our check, as it did no better between like cases than predicting no change. On Si its +1/0 levels were on average 0.31 eV too low (28%), and its 0/−1 levels 0.13 eV too high (12%). On SiC those of a C adatom over a second-layer C, which may not be the measured centre, were 2.01 eV too high (62%). Against 46 measured levels of main-group defects in bulk crystals, placed in the middle of such stacks' channels, HSE06 gave a value for 43, and was 0.13 eV off on average (7% of the gap). That missed our marks, but beat predicting no change between like cases. Against 24 measured levels of transition metals placed likewise, HSE06 was 0.18 eV off on average (13% of the gap). That passed our check. Against 9 measured levels in insulators, which are less surely assigned, HSE06 gave a value for 7, and was 0.54 eV off on average (8% of the insulator's calculated gap), mostly too low. That missed our marks, but beat predicting no change between like cases. Against 36 measured valence offsets at insulators, HSE06 was 0.73 eV off on average (36% of their size), mostly too low. That missed our marks, but beat predicting no change between like cases. HSE06's isotropic hyperfine couplings were a median of 22% from 9 measured ones. That missed our marks, but beat predicting no change between like cases."], "members": [{"member": "at a depth of 0.4 Å (O216, which was bonded to one Al, one Ga and one Zn)", "note": "In HSE06's charge +3 the passivant has left the vacancy's neighbours, and bonds only to O112. That charge's energies and levels are those of the open vacancy with the passivant beside it. With the passivant: In charge +3 the atoms ended in different forms in HSE06 and r²SCAN, so part of their difference is one of structure.", "HSE06": 2.58, "HISS": 3.2, "TASK": 1.28, "r²SCAN": 1.53}, {"member": "at a depth of 1.3 Å (O117, which was bonded to two In and one Ga)", "note": "In HSE06's charge +3 the passivant has left the vacancy's neighbours, and bonds only to O246. The vacancy has itself moved or spread, so that charge's energies and levels include a rearrangement, which the bare defect's may lack. In HSE06's charge +2 the passivant has left the vacancy's neighbours, and bonds only to O246. That charge's energies and levels are those of the open vacancy with the passivant beside it. In HSE06's charge +1 the passivant has left the vacancy's neighbours, and bonds only to O246. That charge's energies and levels are those of the open vacancy with the passivant beside it. Bare: In r²SCAN charge +2 lies 0.28 eV lower, by its relaxation alone, once the defect has moved to a site nearby, which isn't counted here. With the passivant: In HSE06 these atoms have left their sites in the clean stack, by up to 2.1 Å: in charge +3, O130. The energies and levels of such a charge include that rearrangement.", "HSE06": 2.67, "HISS": 3.19, "TASK": 1.97, "r²SCAN": 1.79}, {"member": "at a depth of 2.6 Å (O74, which was bonded to three In and one Zn)", "note": "In HSE06's charge +3 the passivant has left the vacancy's neighbours, and bonds only to O268. The stack's own O268 lies within 1.2 Å of the vacant site, so that charge's energies and levels aren't those of an open vacancy. In HSE06's charge +2 the passivant has left the vacancy's neighbours, and bonds only to O268. That charge's energies and levels are those of the open vacancy with the passivant beside it. In HSE06's charge +1 the passivant has left the vacancy's neighbours, and bonds only to O268. That charge's energies and levels are those of the open vacancy with the passivant beside it. Bare: In HSE06's charge +2 every held start rebonded, so that the defect left the site at which it was made, or spread into the glass. A level to a charge that stayed includes that rearrangement, which needn't be undone when the carrier returns. With the passivant: In r²SCAN charge +3 lies 0.31 eV lower, by its relaxation alone, once the defect has moved to a site nearby, which isn't counted here. With the passivant: In HSE06 these atoms have left their sites in the clean stack, by up to 2.8 Å: in charge +3, O104 and O268. The energies and levels of such a charge include that rearrangement. With the passivant: In charge +3 the atoms ended in different forms in HSE06 and r²SCAN, so part of their difference is one of structure. With the passivant: In HSE06's charge +3 the stack has rebonded well beyond the defect, and an atom over 5 Å away has moved by over 1 Å. Its energy and levels include that rearrangement."}]}, {"quantity": "the level +3/+2 with the passivant, in eV over the valence edge of amorphous In₃GaZn₂O₈", "methods_and_checks": ["Plane-wave PAW DFT, with waves that fade out about a cutoff of 510 eV and end at 561, the one k-point (¼, ¼, ¼) and 0.01 eV of Gaussian smearing. The meta-GGA r²SCAN and the screened hybrid HSE06 each relaxed all the atoms, at a fixed lattice. The learned potential PET-MAD proposed the forms. Each defect is in its lowest held charge, and a group such as OH is whole unless a note says otherwise. A layer's band edges are calculated apart, in the same functional on a k-mesh, and lined up by the potential at its inner atoms. They are the bulk material's, and lack a thin layer's confinement, though a monolayer's are those of the lone sheet. A crystal's have r²SCAN's shift from spin–orbit coupling, which nothing else has, and a glass's lie in the tails of its bands. Against 10 measured activation energies of H₂'s reaction with dangling bonds and of the H's loss, with zero-point terms, HSE06 was 0.35 eV off on average (16% of their size). That missed our marks, but beat predicting no change between like cases. The others' mean misses were: HISS 0.36 eV (17%), r²SCAN 0.39 eV (18%). At the Si and Ge of a channel, its barriers counted from H₂ in the gas were on average 0.33 eV too low (21%), and its energies to free an H atom 0.48 eV too high (18%). Some of the measured barriers count from H₂ dissolved in the oxide, which could move that first error by 0.1 eV (6%) either way. Those are all in Si, SiGe, SiC or SiO₂, and no other material's, passivant's or step's energy was checked. r²SCAN's anharmonic X–H stretches were on average 2.6% from 12 measured ones, some of them on free surfaces. That failed our check, as it did no better between like cases than predicting no change. Against 10 measured levels of dangling bonds at Si and SiC under SiO₂, HSE06 was 0.58 eV off on average (28% of the gap). That failed our check, as it did no better between like cases than predicting no change. On Si its +1/0 levels were on average 0.31 eV too low (28%), and its 0/−1 levels 0.13 eV too high (12%). On SiC those of a C adatom over a second-layer C, which may not be the measured centre, were 2.01 eV too high (62%). Against 46 measured levels of main-group defects in bulk crystals, placed in the middle of such stacks' channels, HSE06 gave a value for 43, and was 0.13 eV off on average (7% of the gap). That missed our marks, but beat predicting no change between like cases. Against 24 measured levels of transition metals placed likewise, HSE06 was 0.18 eV off on average (13% of the gap). That passed our check. Against 9 measured levels in insulators, which are less surely assigned, HSE06 gave a value for 7, and was 0.54 eV off on average (8% of the insulator's calculated gap), mostly too low. That missed our marks, but beat predicting no change between like cases. Against 36 measured valence offsets at insulators, HSE06 was 0.73 eV off on average (36% of their size), mostly too low. That missed our marks, but beat predicting no change between like cases. HSE06's isotropic hyperfine couplings were a median of 22% from 9 measured ones. That missed our marks, but beat predicting no change between like cases."], "members": [{"member": "at a depth of 1.3 Å (O117, which was bonded to two In and one Ga)", "note": "In HSE06 these two charges are never the lowest together. In HSE06's charge +3 the passivant has left the vacancy's neighbours, and bonds only to O246. The vacancy has itself moved or spread, so that charge's energies and levels include a rearrangement, which the bare defect's may lack. In HSE06's charge +2 the passivant has left the vacancy's neighbours, and bonds only to O246. That charge's energies and levels are those of the open vacancy with the passivant beside it. In HSE06's charge +1 the passivant has left the vacancy's neighbours, and bonds only to O246. That charge's energies and levels are those of the open vacancy with the passivant beside it. Bare: In r²SCAN charge +2 lies 0.28 eV lower, by its relaxation alone, once the defect has moved to a site nearby, which isn't counted here. With the passivant: In HSE06 these atoms have left their sites in the clean stack, by up to 2.1 Å: in charge +3, O130. The energies and levels of such a charge include that rearrangement.", "HSE06": 3.43, "HISS": 3.91, "TASK": 2.88, "r²SCAN": 2.56}, {"member": "at a depth of 2.6 Å (O74, which was bonded to three In and one Zn)", "note": "In HSE06 these two charges are never the lowest together. In HSE06's charge +3 the passivant has left the vacancy's neighbours, and bonds only to O268. The stack's own O268 lies within 1.2 Å of the vacant site, so that charge's energies and levels aren't those of an open vacancy. In HSE06's charge +2 the passivant has left the vacancy's neighbours, and bonds only to O268. That charge's energies and levels are those of the open vacancy with the passivant beside it. In HSE06's charge +1 the passivant has left the vacancy's neighbours, and bonds only to O268. That charge's energies and levels are those of the open vacancy with the passivant beside it. Bare: In HSE06's charge +2 every held start rebonded, so that the defect left the site at which it was made, or spread into the glass. A level to a charge that stayed includes that rearrangement, which needn't be undone when the carrier returns. With the passivant: In r²SCAN charge +3 lies 0.31 eV lower, by its relaxation alone, once the defect has moved to a site nearby, which isn't counted here. With the passivant: In HSE06 these atoms have left their sites in the clean stack, by up to 2.8 Å: in charge +3, O104 and O268. The energies and levels of such a charge include that rearrangement. With the passivant: In charge +3 the atoms ended in different forms in HSE06 and r²SCAN, so part of their difference is one of structure. With the passivant: In HSE06's charge +3 the stack has rebonded well beyond the defect, and an atom over 5 Å away has moved by over 1 Å. Its energy and levels include that rearrangement."}]}, {"quantity": "the level +2/+1 with the passivant, in eV over the valence edge of amorphous In₃GaZn₂O₈", "methods_and_checks": ["Plane-wave PAW DFT, with waves that fade out about a cutoff of 510 eV and end at 561, the one k-point (¼, ¼, ¼) and 0.01 eV of Gaussian smearing. The meta-GGA r²SCAN and the screened hybrid HSE06 each relaxed all the atoms, at a fixed lattice. The learned potential PET-MAD proposed the forms. Each defect is in its lowest held charge, and a group such as OH is whole unless a note says otherwise. A layer's band edges are calculated apart, in the same functional on a k-mesh, and lined up by the potential at its inner atoms. They are the bulk material's, and lack a thin layer's confinement, though a monolayer's are those of the lone sheet. A crystal's have r²SCAN's shift from spin–orbit coupling, which nothing else has, and a glass's lie in the tails of its bands. Against 10 measured activation energies of H₂'s reaction with dangling bonds and of the H's loss, with zero-point terms, HSE06 was 0.35 eV off on average (16% of their size). That missed our marks, but beat predicting no change between like cases. The others' mean misses were: HISS 0.36 eV (17%), r²SCAN 0.39 eV (18%). At the Si and Ge of a channel, its barriers counted from H₂ in the gas were on average 0.33 eV too low (21%), and its energies to free an H atom 0.48 eV too high (18%). Some of the measured barriers count from H₂ dissolved in the oxide, which could move that first error by 0.1 eV (6%) either way. Those are all in Si, SiGe, SiC or SiO₂, and no other material's, passivant's or step's energy was checked. r²SCAN's anharmonic X–H stretches were on average 2.6% from 12 measured ones, some of them on free surfaces. That failed our check, as it did no better between like cases than predicting no change. Against 10 measured levels of dangling bonds at Si and SiC under SiO₂, HSE06 was 0.58 eV off on average (28% of the gap). That failed our check, as it did no better between like cases than predicting no change. On Si its +1/0 levels were on average 0.31 eV too low (28%), and its 0/−1 levels 0.13 eV too high (12%). On SiC those of a C adatom over a second-layer C, which may not be the measured centre, were 2.01 eV too high (62%). Against 46 measured levels of main-group defects in bulk crystals, placed in the middle of such stacks' channels, HSE06 gave a value for 43, and was 0.13 eV off on average (7% of the gap). That missed our marks, but beat predicting no change between like cases. Against 24 measured levels of transition metals placed likewise, HSE06 was 0.18 eV off on average (13% of the gap). That passed our check. Against 9 measured levels in insulators, which are less surely assigned, HSE06 gave a value for 7, and was 0.54 eV off on average (8% of the insulator's calculated gap), mostly too low. That missed our marks, but beat predicting no change between like cases. Against 36 measured valence offsets at insulators, HSE06 was 0.73 eV off on average (36% of their size), mostly too low. That missed our marks, but beat predicting no change between like cases. HSE06's isotropic hyperfine couplings were a median of 22% from 9 measured ones. That missed our marks, but beat predicting no change between like cases."], "members": [{"member": "at a depth of 1.3 Å (O117, which was bonded to two In and one Ga)", "note": "In HSE06 these two charges are never the lowest together. In HSE06's charge +3 the passivant has left the vacancy's neighbours, and bonds only to O246. The vacancy has itself moved or spread, so that charge's energies and levels include a rearrangement, which the bare defect's may lack. In HSE06's charge +2 the passivant has left the vacancy's neighbours, and bonds only to O246. That charge's energies and levels are those of the open vacancy with the passivant beside it. In HSE06's charge +1 the passivant has left the vacancy's neighbours, and bonds only to O246. That charge's energies and levels are those of the open vacancy with the passivant beside it. Bare: In r²SCAN charge +2 lies 0.28 eV lower, by its relaxation alone, once the defect has moved to a site nearby, which isn't counted here. With the passivant: In HSE06 these atoms have left their sites in the clean stack, by up to 2.1 Å: in charge +3, O130. The energies and levels of such a charge include that rearrangement.", "HSE06": 1.91, "HISS": 2.47, "TASK": 1.06, "r²SCAN": 1.02}, {"member": "at a depth of 2.6 Å (O74, which was bonded to three In and one Zn)", "note": "In HSE06 these two charges are never the lowest together. In HSE06's charge +3 the passivant has left the vacancy's neighbours, and bonds only to O268. The stack's own O268 lies within 1.2 Å of the vacant site, so that charge's energies and levels aren't those of an open vacancy. In HSE06's charge +2 the passivant has left the vacancy's neighbours, and bonds only to O268. That charge's energies and levels are those of the open vacancy with the passivant beside it. In HSE06's charge +1 the passivant has left the vacancy's neighbours, and bonds only to O268. That charge's energies and levels are those of the open vacancy with the passivant beside it. Bare: In HSE06's charge +2 every held start rebonded, so that the defect left the site at which it was made, or spread into the glass. A level to a charge that stayed includes that rearrangement, which needn't be undone when the carrier returns. With the passivant: In r²SCAN charge +3 lies 0.31 eV lower, by its relaxation alone, once the defect has moved to a site nearby, which isn't counted here. With the passivant: In HSE06 these atoms have left their sites in the clean stack, by up to 2.8 Å: in charge +3, O104 and O268. The energies and levels of such a charge include that rearrangement. With the passivant: In charge +3 the atoms ended in different forms in HSE06 and r²SCAN, so part of their difference is one of structure. With the passivant: In HSE06's charge +3 the stack has rebonded well beyond the defect, and an atom over 5 Å away has moved by over 1 Å. Its energy and levels include that rearrangement.", "HSE06": 1.31, "HISS": 1.91, "TASK": 0.52, "r²SCAN": 0.47}], "agreement": {"margin": 0.05, "HISS against HSE06": {"on_each_member's_sign": {"agree": 2, "disagree": 0}, "on_each_pair's_order": {"agree": 1, "disagree": 0}, "mean_difference": 0.58, "mean_absolute_difference_as_percent_of_the_mean_size": 36.0, "mean_absolute_difference_in_changes_between_members_as_percent_of_their_mean_size": 6.7}, "TASK against HSE06": {"on_each_member's_sign": {"agree": 2, "disagree": 0}, "on_each_pair's_order": {"agree": 1, "disagree": 0}, "mean_difference": -0.82, "mean_absolute_difference_as_percent_of_the_mean_size": 50.9, "mean_absolute_difference_in_changes_between_members_as_percent_of_their_mean_size": 10.0}, "r²SCAN against HSE06": {"on_each_member's_sign": {"agree": 2, "disagree": 0}, "on_each_pair's_order": {"agree": 1, "disagree": 0}, "mean_difference": -0.865, "mean_absolute_difference_as_percent_of_the_mean_size": 53.7, "mean_absolute_difference_in_changes_between_members_as_percent_of_their_mean_size": 8.3}}}]}